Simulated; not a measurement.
{"formula": "BaSe", "space_group": "Fm-3m", "property": "an insulator's quasiparticle gap, with spin–orbit coupling", "method": {"name": "G₀W₀ with spin–orbit coupling, starting from the crystal as relaxed in r²SCAN+rVV10", "program": "dft", "run_in": "G₀W₀ with spin–orbit coupling", "as_run": ["G₀W₀ from r²SCAN, by the DFT code, on the structure that r²SCAN+rVV10 relaxed in the DFT code, with the screening's full dependence on frequency and without phonons. Each band edge is then moved as spin–orbit coupling moves it in r²SCAN."], "by_quantity": ["band gap, least direct gap: G₀W₀ from r²SCAN, plus r²SCAN's shift by spin–orbit coupling"], "in_general": "One step of many-body perturbation theory corrects the band edges, usually r²SCAN's. With elements beyond Ni, each then moves as spin–orbit coupling moves it in r²SCAN. Excitons and phonons are left out. On 23 heavy-atom crystals it missed measured gaps by 0.2 eV on average and 0.9 at worst, mostly too wide. Beyond those, CsF's was 0.8 too narrow. Copper's filled d levels make gaps about 1 eV too narrow, probably partly because our basis is incomplete. The DFT code calculates the quasiparticle levels, and r²SCAN's with and without the coupling. Our own scripts extrapolate the first in plane waves and k-points, interpolate them onto the crystal's denser bands, and add the coupling's effect.", "caveats": ["No parameter was fitted to measurement, but r²SCAN is G₀W₀'s usual start here because it came nearest to measured gaps in tests, which may have included this crystal."]}, "notes": ["G₀W₀ from r²SCAN, by the DFT code, on the structure that r²SCAN+rVV10 relaxed in the DFT code, with the screening's full dependence on frequency and without phonons. Each band edge is then moved as spin–orbit coupling moves it in r²SCAN."], "structure": {"cell": {"a": 6.608}, "sites": [["Ba", "4a", 0, 0, 0], ["Se", "4b", 0.5, 0.5, 0.5]], "relaxed_in": "r²SCAN+rVV10", "starting_structure": "a measured one from the Crystallography Open Database"}, "values": {"band_gap_by_G₀W₀_plus_r²SCAN's_shift_by_spin–orbit_coupling_in_eV": 3.46, "least_direct_gap_by_G₀W₀_plus_r²SCAN's_shift_by_spin–orbit_coupling_in_eV": 3.65, "excess_of_the_least_direct_gap_over_the_band_gap_by_G₀W₀_plus_r²SCAN's_shift_by_spin–orbit_coupling_in_eV": 0.19}, "notes_on_the_results": {"notes": ["Band gap in G₀W₀, with spin–orbit coupling: 3.46 eV, indirect, from Γ to X. The least direct gap is 3.65 eV, at X. Without the coupling the band gap is 3.59 eV. The steps and the error that follow are of that gap.", "In r²SCAN without rVV10, G₀W₀'s two edge states lie 2.36 eV apart. With bare exact exchange in place of r²SCAN's exchange and correlation they would lie 8.5 eV apart, so screening takes back 4.9 eV. The quasiparticles' weights Z are 0.78 at the top and 0.82 at the bottom.", "Convergence: 64 k-points, with the screening and the empty bands cut off at 100 eV, give an unconverged 3.26 eV. Extrapolating the mesh, from 27 and 64 points, changes that by +0.05 eV. Extrapolating the basis, by runs with harder PAW files and cutoffs of up to 400 eV on a coarser mesh, and by a remainder that is fitted to higher cutoffs in small cells, changes it by +0.28 eV. The numerical error is about ±0.07 eV, mostly from the basis."], "on_the_method": {"caveats": ["The numerical error is about ±0.07 eV, mostly from the basis."], "uncertainty_of_the_calculation": {"band gap": "0.07 eV"}}}, "run_times": {"this_calculation": ["G₀W₀@r²SCAN quasiparticle energies with their ground state, 6 runs (2 atoms): from 2 s (2×2×2 k-mesh, 177 bands, 100 eV screening cutoff) to 2.8 min (2×2×2 k-mesh, 1,324 bands, 400 eV screening cutoff) on 4 vCPUs (Intel Xeon), summing to 3.8 min.", "r²SCAN+rVV10 single point with band energies (2 atoms, 5×5×5 k-mesh, bands at 7 k-points): 2 s on 4 vCPUs (Intel Xeon).", "r²SCAN single point, 2 runs (2 atoms): 1 s (5×5×5 k-mesh) and 1 s (8×8×8 k-mesh) on 4 vCPUs (Intel Xeon).", "r²SCAN single point with band energies, 3 runs (2 atoms, 5×5×5 k-mesh): from 1 s (bands at 47 k-points) to 1 s (bands at 11 k-points) on 4 vCPUs (Intel Xeon), summing to 3 s.", "r²SCAN+SOC single point with band energies (2 atoms, 5×5×5 k-mesh, with a search for the band edges over many further k-points): 25 s on 4 vCPUs (Intel Xeon).", "Together these used 17 vCPU-minutes."]}}